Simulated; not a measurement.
{"formula": "Hg5Se4S", "space_group": "R3m", "property": "electric field gradients and quadrupole couplings", "method": {"name": "r²SCAN+rVV10", "program": "dft", "known_error": "These runs use's own PAW data, which differ from the ground state's."}, "notes": ["The gradients are for atoms at rest. Vzz is the tensor's principal value of largest size. A coupling is the size of eQVzz/h, for the isotope's tabulated quadrupole moment Q (Stone, IAEA, INDC(NDS)-0833, 2021). A site's number counts its element's sites in the structure's order.", "Spin–orbit coupling is left out, which can move the gradients at and beside Hg. In our tests it moved some heavy elements' by next to nothing, and Bi's in Bi₂Se₃ by over half."], "caution": "Some of these results are doubtful; see the notes after them.", "structure": {"cell": {"a": 4.307, "c": 52.841}, "sites": [["Hg", "3a", 0, 0, 0], ["Hg", "3a", 0, 0, 0.1977], ["Hg", "3a", 0, 0, 0.3956], ["Hg", "3a", 0, 0, 0.5987], ["Hg", "3a", 0, 0, 0.7966], ["Se", "3a", 0, 0, 0.1475], ["Se", "3a", 0, 0, 0.5485], ["Se", "3a", 0, 0, 0.7464], ["Se", "3a", 0, 0, 0.9495], ["S", "3a", 0, 0, 0.3473]], "relaxed_in": "r²SCAN+rVV10", "starting_structure": "a calculated one from the Alexandria database"}, "values": {"sites": {"Hg1": {"Vzz_1e21_V_per_m2": 1.96, "asymmetry": 0.0, "Vzz_axis": "along c (towards a neighbouring Se)", "isotope": "201Hg", "quadrupole_coupling_size_MHz": 18.3, "highest_NQR_line_MHz": 9.16}, "Hg2": {"Vzz_1e21_V_per_m2": -0.1, "asymmetry": 0.0, "Vzz_axis": "along c (towards a neighbouring Se)", "isotope": "201Hg", "quadrupole_coupling_size_MHz": 0.982, "highest_NQR_line_MHz": 0.491}, "Hg3": {"Vzz_1e21_V_per_m2": -3.37, "asymmetry": 0.0, "Vzz_axis": "along c (towards a neighbouring S)", "isotope": "201Hg", "quadrupole_coupling_size_MHz": 31.6, "highest_NQR_line_MHz": 15.8}, "Hg4": {"Vzz_1e21_V_per_m2": 0.33, "asymmetry": 0.0, "Vzz_axis": "along c (towards a neighbouring Se)", "isotope": "201Hg", "quadrupole_coupling_size_MHz": 3.07, "highest_NQR_line_MHz": 1.53}, "Hg5": {"Vzz_1e21_V_per_m2": -0.29, "asymmetry": 0.0, "Vzz_axis": "along c (towards a neighbouring Se)", "isotope": "201Hg", "quadrupole_coupling_size_MHz": 2.71, "highest_NQR_line_MHz": 1.35}, "Se1": {"Vzz_1e21_V_per_m2": 1.53, "asymmetry": 0.0}, "Se2": {"Vzz_1e21_V_per_m2": 1.47, "asymmetry": 0.0}, "Se3": {"Vzz_1e21_V_per_m2": 1.54, "asymmetry": 0.0}, "Se4": {"Vzz_1e21_V_per_m2": 1.01, "asymmetry": 0.0}, "S": {"Vzz_1e21_V_per_m2": -1.82, "asymmetry": 0.0, "isotope": "33S", "quadrupole_coupling_size_MHz": 3.06, "highest_NQR_line_MHz": 1.53}}}, "ground_state": {"method": "r²SCAN+rVV10", "program": "dft", "energy_above_hull_meV_per_atom": 32, "magnetic_order": "none"}, "notes_on_the_results": {"notes": ["At Hg2, a coarser mesh of k-points changes the gradient by 5%.", "At Se1, Se2, Se3, Se4 and S, a coarser mesh of k-points may change the gradient by up to a quarter, or by 0.04 × 10²¹ V/m² where it is small.", "We haven't compared a gradient at Hg1, Hg2, Hg3, Hg4 and Hg5 with measurement, so the known error doesn't cover it.", "The remaining notes are on the crystal's structure and ground state.", "The ground state's bands, in r²SCAN+rVV10, touch or overlap only slightly, and that functional can close a real gap."]}, "run_times": {"this_property": ["r²SCAN+rVV10 single point with electric field gradients (10 atoms, 1,600 k-points): 3.5 min on 4 vCPUs (Intel Xeon).", "r²SCAN+rVV10 single point with electric field gradients on a coarser k-mesh as a check (10 atoms, 675 k-points): 98 s on 4 vCPUs (Intel Xeon).", "Together these used 20 vCPU-minutes."]}}